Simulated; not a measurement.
{"formula": "Mg3TiNi2", "space_group": "Fd-3m", "property": "orbital make-up of the electronic states", "method": {"name": "r²SCAN, with Löwdin's projections of the states", "program": "our DFT code", "known_error": "In our tests on 61 crystals, our DFT code and VASP agreed within 0.05 eV on a centre and 1 point on a share nine times in ten, but another choice of orbitals often changes a share by 10 to 60% of itself, and typically moves a centre by 0.1 eV, or by 0.3 for an early metal's d and 0.7 for a metal's p."}, "notes": ["Our DFT code projects the states on free atoms' orbitals, made orthogonal by Löwdin's method, and our own script averages over energy, so counts and shares are approximate.", "A shell's centre is the mean energy of the middle 80% of its filled states, over all its element's atoms, and its marks are the means around their 10% and 90% points. Its count includes its share of the bonds, so a formally empty shell has one too.", "Energies are from the Fermi level, and states are counted down to −12 eV, or −17 for Ti 3d. A shell may have gaps between its marks, so its centre is a mean and needn't be a level. Weight in a distant band can pull a mark far out, and the centre too.", "Densities of states are of both spins, and are converged to about 5%, except beside narrow peaks and in dips. Those at the Fermi level are averaged over about 0.1 eV, so beside a steep edge they take in its tail."], "caution": "Some of these results are doubtful; see the notes after them.", "structure": {"origin_choice": 2, "cell": {"a": 11.562}, "sites": [["Mg", "48f", 0.4325, 0.125, 0.125], ["Ti", "16c", 0, 0, 0], ["Ni", "32e", 0.2043, 0.2043, 0.2043]], "relaxed_in": "r²SCAN", "starting_structure": "a calculated one from the Materials Project"}, "values": {"filled_shells": {"Ti 3d": {"electrons_per_atom": 3.2, "centre_eV": -1.93, "lower_mark_eV": -3.7, "upper_mark_eV": -0.3}, "Ni 3d": {"electrons_per_atom": 8.9, "centre_eV": -2.04, "lower_mark_eV": -3.2, "upper_mark_eV": -1.1}}, "states_at_the_fermi_level_per_eV_per_atom": 0.43, "mean_states_per_eV_per_atom_in_ranges_from_the_fermi_level": {"−1.5 to 0 eV": 0.81, "−0.3 to 0 eV": 0.55, "0 to 0.3 eV": 0.34, "0 to 1.5 eV": 0.5}, "shares_at_the_fermi_level_percent": {"Ti 3d": 31, "Ni 3d": 26, "the rest": 43}, "states_at_the_fermi_level_per_eV_per_atom_of_its_element": {"Ti 3d": 0.8, "Ni 3d": 0.34}}, "ground_state": {"method": "r²SCAN", "program": "our DFT code", "energy_above_hull_meV_per_atom": 0, "magnetic_order": "none"}, "notes_on_the_results": {"notes": ["Within 1.5 eV of the Fermi level the density of states, per eV and atom and averaged over about 0.1 eV, is highest (2.10) at the lower end of that range. Within 1.5 eV of the Fermi level it is lowest (0.28) at +0.30 eV.", "The rest of the states lies in shells that aren't named, such as most elements' outer s, or in no orbital, as between the atoms. At the Fermi level it is so large that the named shells are a poor description. Most metals' empty p shells aren't projected on, so their neighbours' counts and shares take in part of that weight."]}, "run_times": {"this_property": ["Our DFT code, r²SCAN single point with density of states (24 atoms, 6×6×6 k-mesh, 10×10×10 k-mesh for the density of states): 34 s on 16 vCPUs (AMD EPYC)."]}}